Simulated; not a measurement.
{"formula": "NH4CuCl3", "space_group": "P-4m2", "property": "Bader charges", "method": {"name": "r²SCAN+U (U = 3 eV on Cu), with Bader's analysis of the density", "program": "our DFT code", "known_error": "In our tests on over 100 crystals, our DFT code's and VASP's mean charges of an element differed by 0.01 e in the median, and by about 0.3 e at most, in perchlorates, where our DFT code's match a calculation with all the electrons."}, "notes": ["A Bader charge is not an oxidation state: in a salt it's usually smaller, and in an alloy it also counts how the atoms share the space.", "Our own script averages the atoms' charges, and gives any maximum of the density on a bond between two like atoms of a non-metal or metalloid to those atoms.", "Electrons between the atoms, as in an electride, count as an atom's unless the density has a maximum there.", "The remaining notes are on the crystal's structure and ground state.", "r²SCAN+U can choose the wrong magnetic order, or give one to a crystal that really has none."], "caution": "The crystal's structure or ground state is in some doubt; see the notes after the results.", "values": {"mean_charges_e": {"N": -1.14, "H": 0.49, "Cu": 0.95, "Cl": -0.59}, "mean_basin_volumes_Å3": {"N": 14.2, "H": 2.8, "Cu": 10.5, "Cl": 26.0}}, "structure": {"cell": {"a": 4.932, "c": 4.678}, "sites": [["N", "1a", 0, 0, 0], ["H", "4j", 0.1694, 0, 0.1275], ["Cu", "1c", 0.5, 0.5, 0.5], ["Cl", "1b", 0.5, 0.5, 0], ["Cl", "2g", 0, 0.5, 0.5081]], "relaxed_in": "r²SCAN+U (U = 3 eV on Cu)", "starting_structure": "a calculated one from the Alexandria database"}, "ground_state": {"method": "r²SCAN+U", "program": "our DFT code", "energy_above_hull_meV_per_atom": 32, "magnetic_order": "antiferromagnetic"}, "notes_on_the_results": {"notes": ["The remaining notes are on the crystal's structure and ground state.", "The crystal comes out as a metal with its U, which suits insulators: a U favours moments, and an order of charges or orbitals that would open a gap can be missed."]}, "run_times": {"this_property": ["Our DFT code, r²SCAN+U single point with Bader charges (18 atoms, 384 k-points, spin-polarised): 39 s on 16 vCPUs (Intel Xeon)."]}}